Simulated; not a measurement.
{"formula": "Ba8Ga2Sn", "space_group": "C2/m", "property": "orbital make-up of the electronic states", "method": {"name": "r²SCAN, with Löwdin's projections of the states", "program": "our DFT code", "known_error": "In our tests on 61 crystals, our DFT code and VASP agreed within 0.05 eV on a centre and 1 point on a share nine times in ten, but another choice of orbitals often changes a share by 10 to 60% of itself, and typically moves a centre by 0.1 eV, or by 0.3 for an early metal's d and 0.7 for a metal's p."}, "notes": ["Our DFT code projects the states on free atoms' orbitals, made orthogonal by Löwdin's method, and our own script averages over energy, so counts and shares are approximate.", "A shell's centre is the mean energy of the middle 80% of its filled states, over all its element's atoms, and its marks are the means around their 10% and 90% points. Its count includes its share of the bonds, so a formally empty shell has one too.", "Energies are from the Fermi level, and states are counted down to −17 eV. A shell may have gaps between its marks, so its centre is a mean and needn't be a level. Weight in a distant band can pull a mark far out, and the centre too.", "Densities of states are of both spins, and are converged to about 5%, except beside narrow peaks and in dips. Those at the Fermi level are averaged over about 0.1 eV, so beside a steep edge they take in its tail.", "The rest of the states lies in shells that aren't named, such as most elements' outer s, or in no orbital, as between the atoms. Most metals' empty p shells aren't projected on, so their neighbours' counts and shares take in part of that weight.", "The empty d shell of Ba is projected on for the shares, and not for the counts.", "The d shell of Ba is wide enough to take in part of the neighbours' states, so its weight at the Fermi level can be too high.", "These states are calculated without spin–orbit coupling, which would split Ba 5p and Sn 5p."], "caution": "The crystal's structure or ground state is in some doubt; see the notes after the results.", "values": {"filled_shells": {"Ba 5p": {"electrons_per_atom": 6.0, "centre_eV": -14.5, "lower_mark_eV": -14.9, "upper_mark_eV": -14.2}, "Ga 4s": {"electrons_per_atom": 1.7, "centre_eV": -5.37, "lower_mark_eV": -5.6, "upper_mark_eV": -4.7}, "Ga 4p": {"electrons_per_atom": 3.5, "centre_eV": -0.82, "lower_mark_eV": -2.7, "upper_mark_eV": -0.3}, "Sn 5s": {"electrons_per_atom": 1.8, "centre_eV": -6.68, "lower_mark_eV": -6.8, "upper_mark_eV": -6.1}, "Sn 5p": {"electrons_per_atom": 4.2, "centre_eV": -1.34, "lower_mark_eV": -2.0, "upper_mark_eV": -0.6}}, "states_at_the_fermi_level_per_eV_per_atom": 0.43, "mean_states_per_eV_per_atom_in_ranges_from_the_fermi_level": {"−1.5 to 0 eV": 0.9, "−0.3 to 0 eV": 0.52, "0 to 0.3 eV": 0.57, "0 to 1.5 eV": 1.19}, "shares_at_the_fermi_level_percent": {"Ba 5d": 67, "Ga 4p": 15, "Sn 5p": 3, "Ga 4s": 1, "the rest": 14}, "states_at_the_fermi_level_per_eV_per_atom_of_its_element": {"Ba 5d": 0.4, "Ga 4s": 0.025, "Ga 4p": 0.34, "Sn 5s": 0.023, "Sn 5p": 0.13}}, "structure": {"cell": {"a": 20.886, "b": 5.889, "c": 8.451, "beta": 110.37}, "sites": [["Ba", "4i", 0.0987, 0, 0.4494], ["Ba", "4i", 0.1721, 0, 0.962], ["Ba", "4i", 0.3018, 0, 0.6882], ["Ba", "4i", 0.4673, 0, 0.2137], ["Ga", "4i", 0.317, 0, 0.3081], ["Sn", "2a", 0, 0, 0]], "relaxed_in": "r²SCAN", "starting_structure": "a calculated one from the Alexandria database"}, "ground_state": {"method": "r²SCAN", "program": "our DFT code", "energy_above_hull_meV_per_atom": 31, "magnetic_order": "ferromagnetic", "kind_of_order_is_decided_in_this_method": false}, "notes_on_the_results": {"notes": ["Within 1.5 eV of the Fermi level the density of states, per eV and atom and averaged over about 0.1 eV, is highest (1.54) at +0.80 eV. Within 1.5 eV of the Fermi level it is lowest (0.43) at +0.05 eV.", "The remaining notes are on the crystal's structure and ground state.", "DFT often gives a metal weak moments that the real one lacks, so this one's may not be real."]}, "run_times": {"this_property": ["Our DFT code, r²SCAN single point with density of states, 2 runs (11 atoms, 245 k-points, 1,296-point k-mesh for the density of states, spin-polarised): 5.1 to 5.3 min each on 16 vCPUs (AMD EPYC).", "Of these, the runs added for the analysis of the shells (methods run: r²SCAN) used 81 vCPU-minutes.", "Of these, the runs added for the analysis of the Fermi level (methods run: r²SCAN) used 84 vCPU-minutes.", "A calculation may also rest on runs that weren't added for it."]}}